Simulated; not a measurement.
{"formula": "SrSn2F6", "space_group": "C2/c", "property": "effective masses", "method": {"name": "r²SCAN without spin–orbit coupling or phonons, as the bare bands' conductivity masses, averaged over each edge's carriers at 300 K", "program": "The DFT code and BoltzTraP2 26.3.1", "known_error": "In our tests against HSE06 with spin–orbit coupling, r²SCAN's mean masses were 8% off for the electrons of 12 semiconductors and 13% off for the holes of nine, which were mostly too light."}, "notes": ["A carrier's mass is the harmonic mean over directions.", "The distance to the next band is the least at one k-point, among the states within 0.1 eV of the edge.", "Coordinates of k are in the reciprocal axes of the conventional cell.", "The remaining notes are on the crystal's structure and ground state.", "The gap of a halide in r²SCAN is typically 25 to 35% too narrow, by our tests."], "caution": "The crystal's structure or ground state is in some doubt; see the notes after the results.", "values": {"electron_mass_mₑ": 1.0, "electron_masses_by_direction_mₑ": {"at 17° from the normal to the bc plane": 0.79, "along b": 1.1, "at 17° from c": 1.3}, "electron_density_of_states_mass_mₑ": 2.6, "effective_density_of_conduction_states_at_300_K_per_cm3": 1e+20, "conduction_bottom_at": "near k = (0, 0.64, 0.29)", "distance_to_the_next_conduction_band_eV": 0.09, "hole_mass_mₑ": 2.9, "hole_masses_by_direction_mₑ": {"at 16° from the normal to the ab plane": 1.6, "at 16° from a": 3.5, "along b": 8.8}, "hole_density_of_states_mass_mₑ": 5.4, "effective_density_of_valence_states_at_300_K_per_cm3": 3.2e+20, "valence_top_at": "near k = (0, 0.47, 0)", "distance_to_the_next_valence_band_eV": 0.28}, "structure": {"cell": {"a": 11.547, "b": 7.908, "c": 7.944, "beta": 124}, "sites": [["Sr", "4e", 0, 0.1356, 0.25], ["Sn", "8f", 0.1671, 0.4114, 0.7657], ["F", "8f", 0.0831, 0.3567, 0.1267], ["F", "8f", 0.1326, 0.0115, 0.5976], ["F", "8f", 0.2048, 0.3942, 0.5327]], "relaxed_in": "r²SCAN", "starting_structure": "a calculated one from the Alexandria database"}, "ground_state": {"method": "r²SCAN", "program": "dft", "energy_above_hull_meV_per_atom": 18, "magnetic_order": "none"}, "notes_on_the_results": {"notes": ["The remaining notes are on the crystal's structure and ground state.", "The crystal lies 18 meV per atom above another structure of this formula, one built by analogy in space group P-1."]}, "run_times": {"this_property": ["r²SCAN single point with band energies, 6 runs (18 atoms, 36 k-points): from 10 s (bands at 55 k-points) to 26 s (bands at 320 k-points) on 16 vCPUs (AMD EPYC), summing to 1.9 min.", "r²SCAN single point with band energies (18 atoms, 36 k-points, bands at 2 k-points): 12 s on 4 vCPUs (AMD EPYC).", "BoltzTraP2, band interpolation and Boltzmann transport (18 atoms, 4 bands, 752 irreducible k-points): 33 s on 4 vCPUs (AMD EPYC).", "Together these used 34 vCPU-minutes."]}}